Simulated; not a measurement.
{"formula": "YMgPd2As2", "space_group": "P6_3/mmc", "property": "Bader charges", "method": {"name": "r²SCAN, with Bader's analysis of the density", "program": "our DFT code", "known_error": "In our tests on over 100 crystals, our DFT code's and VASP's mean charges of an element differed by 0.01 e in the median, and by about 0.3 e at most, in perchlorates, where our DFT code's match a calculation with all the electrons."}, "notes": ["A Bader charge is not an oxidation state: in a salt it's usually smaller, and in an alloy it also counts how the atoms share the space.", "Our own script averages the atoms' charges, and gives any maximum of the density on a bond between two like atoms of a non-metal or metalloid to those atoms.", "Electrons between the atoms, as in an electride, count as an atom's unless the density has a maximum there."], "values": {"mean_charges_e": {"Y": 1.78, "Mg": 1.64, "Pd": -0.81, "As": -0.9}, "mean_basin_volumes_Å3": {"Y": 15.4, "Mg": 5.7, "Pd": 21.8, "As": 22.4}}, "structure": {"cell": {"a": 4.278, "c": 13.804}, "sites": [["Y", "2b", 0, 0, 0.25], ["Mg", "2a", 0, 0, 0], ["Pd", "4f", "1/3", "2/3", 0.0964], ["As", "4f", "1/3", "2/3", 0.6251]], "relaxed_in": "r²SCAN", "starting_structure": "a calculated one, made by putting other elements into a structure from the Materials Project or the Crystallography Open Database and relaxing it with the learned potential PET-OMat"}, "ground_state": {"method": "r²SCAN", "program": "our DFT code", "energy_above_hull_meV_per_atom": 61, "magnetic_order": "none"}, "run_times": {"this_property": ["Our DFT code, r²SCAN single point with Bader charges (12 atoms, 576 k-points): 48 s on 4 vCPUs (Intel Xeon)."]}}